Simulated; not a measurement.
{"material": "MoIr₃ on AlGaAs₂(001)", "family": "metallic compounds on III–V and II–VI semiconductors", "design": {"semiconductor": "AlGaAs2", "face": "(001)", "contact": "MoIr3"}, "name": "MoIr₃ on AlGaAs₂(001)", "semiconductor": "AlGaAs2", "semiconductor_face": "(001)", "contact": "MoIr3", "contact_structure": "relaxed from COD 1523680", "contact_space_group": "P6_3/mmc", "spin": "none, so any magnetic order is left out", "terminating_element": null, "segregated_element": null, "method": "Periodic cells of alternating semiconductor and contact, each with two interfaces and its own orientation of the contact, which takes the strain. The learned potential PET-MAD chose each cell's endings and arrangement. Our DFT code then relaxed all but the semiconductor's middle in r²SCAN (PAW, 480 eV). A barrier joins r²SCAN's Fermi level to the bulk's HSE06 band edges through the electrostatic potential in that middle, with spin–orbit coupling in the valence edge. It and the interface energy are means of the cell's two interfaces. The interface energy is against the bulk semiconductor and the strained contact, whose strain energy is the learned potential's, at the chemical potentials given, which are in the middle of any range that is left free, and against the pure element for any added atoms. That with no reservoir has each cell at the potentials that favour it least, of those that the two crystals allow with the difference between the two mixed elements held as given. A relaxation has settled once its forces are under 0.12 eV/Å and the next step promises under 0.03 eV, or once they are under 0.35 eV/Å and two steps have gained under 0.03 eV.", "check_against_measurements": {"summary": "This method failed its comparison with measurements on such contacts. Against 47 published barriers of cleanly laid contacts on III–V crystals, nearly all pure metals and two on an antimony-covered face, it was 0.30 eV off (root mean square), and 0.19 eV too low on average. The difference between two contacts on one crystal was 0.22 eV off, which is worse than the 0.17 eV of predicting none, though the difference between two semiconductors under one metal did beat that. These compounds, the ordered alloys and interface energies are unchecked. So these values are this method's, and aren't known to be a real contact's.", "properties": {}}, "notes": ["arsenic's chemical potential is against its layers as r²SCAN relaxed them, which lie much further apart than in grey arsenic", "every interface is clean and at 0 K; the search lets the outer 3 to 4 Å of each crystal mix, which for a reactive metal can take up most or all of the contact, as that may be only 11 Å thick", "the search is short and can miss the lowest arrangement, and the barriers have no image lowering or band bending", "the k-mesh is shifted to leave out the zone's centre, so states at a band's very edge aren't sampled; a negative barrier means that the Fermi level lies in the band, and its size is rough", "VASP supplied the band edges' small steps from the k-mesh to the true extrema, and the spin–orbit shift", "the two mixed elements' chemical potentials differ as the energies of formation of AlAs and GaAs do, or as nearly as the contact allows", "AlGaAs₂ is an ordered crystal, which stands for the alloy with equal parts", "a parent compound's calculated gap is 0.2 to 0.4 eV too narrow, so this crystal's is probably narrower than the real alloy's"], "caution": "Some of these results are doubtful; see the notes after them.", "electron_barrier_eV": 1.04, "hole_barrier_eV": 0.7, "hse06_band_gap_eV": 1.74, "interface_energy_J_per_m2": 1.42, "interface_energy_with_no_reservoir_J_per_m2": 1.59, "values_are": "means over the cells", "cells_without_a_result": 0, "barrier_standard_error_eV": 0.09, "barrier_standard_error_is": "from these cells' scatter", "chemical_potentials_against_the_elements_eV": {"Al": -0.79, "Ga": -0.45, "As": -0.45, "Mo": -0.72, "Ir": -0.24}, "cells": [{"contact_face": "(10-10)", "contact_strains_percent": [3.2, -3.0], "area_angstrom2": 96.7, "formula": "Al30As54Ga26Ir81Mo23", "electron_barrier_eV": 0.99, "hole_barrier_eV": 0.75, "interface_energy_J_per_m2": 1.3, "rough_electron_barriers_at_the_semiconductors_upper_and_lower_faces_from_the_field_in_its_middle_eV": [0.92, 1.06], "k_mesh": [6, 2, 1], "largest_force_eV_per_angstrom": 0.098, "relaxation_settled": true, "thickest_mixed_layer_angstrom": 1.0, "contact_atoms": 104, "contact_atoms_over_3.6_angstrom_from_the_semiconductors": 62, "structure_from_the_learned_potential": {"lattice_angstrom": [[4.015, 4.015, 0.0], [-12.044, 12.044, 0.0], [3.687, -1.16, 40.708]], "species": ["Ir", "Ir", "Ir", "Ir", "Ir", "Ir", "Ir", "Ir", "Mo", "Mo", "Mo", "Mo", "Ir", "Ir", "Ir", "Ir", "Ir", "Ir", "Ir", "Ir", "Mo", "Mo", "Al", "Mo", "Ir", "Ir", "Ir", "Ir", "Ir", "Ir", "Ir", "Ir", "As", "As", "Ga", "As", "Al", "Al", "As", "Al", "Al", "Al", "As", "As", "As", "As", "As", "As", "As", "As", "Ga", "Ga", "Ga", "Ga", "Ga", "Ga", "As", "As", "As", "As", "As", "As", "Al", "Al", "Al", "Al", "Al", "Al", "As", "As", "As", "As", "As", "As", "Ga", "Ga", "Ga", "Ga", "Ga", "Ga", "As", "As", "As", "As", "As", "As", "Al", "Al", "Al", "Al", "Al", "Al", "As", "As", "As", "As", "As", "As", "Ga", "Ga", "Ga", "Ga", "Ga", "Ga", "As", "As", "As", "As", "As", "As", "Al", "Al", "Al", "Al", "Al", "Al", "As", "As", "As", "As", "As", "As", "Ga", "Ga", "Ga", "Ga", "Ga", "Ga", "As", "As", "As", "As", "As", "As", "Ir", "Al", "Al", "Al", "Al", "Ga", "Al", "Al", "Ir", "Ir", "Ir", "Ir", "Ir", "Ir", "Ir", "Ir", "Ir", "Ir", "Ir", "Ir", "Ir", "Ir", "Ir", "Ir", "Mo", "Mo", "Mo", "Mo", "Ir", "Ir", "Ir", "Ir", "Mo", "Mo", "Mo", "Mo", "Ir", "Ir", "Ir", "Ir", "Ir", "Ir", "Ir", "Ir", "Ir", "Ir", "Ir", "Ir", "Ir", "Ir", "Ir", "Ir", "Ir", "Ir", "Ir", "Ir", "Ir", "Ir", "Ir", "Ir", "Mo", "Mo", "Mo", "Mo", "Mo", "Mo", "Mo", "Mo", "Ir", "Ir", "Ir", "Ir", "Ir", "Ir", "Ir", "Ir", "Ir", "Ir", "Ir", "Ir"], "cartesian_positions_angstrom": [[-2.259, 5.586, -15.835], [-0.215, 7.631, -15.809], [-6.253, 13.646, -15.777], [-3.258, 10.597, -15.788], [-8.268, 11.631, -15.77], [-5.254, 8.599, -15.781], [2.756, 4.597, -15.759], [0.768, 2.611, -15.758], [-7.767, 9.088, -14.975], [-10.792, 12.145, -14.971], [-1.756, 3.114, -14.959], [-4.745, 6.09, -14.972], [-2.73, 8.088, -15.043], [-5.762, 11.109, -14.992], [-8.767, 14.145, -14.968], [0.25, 5.125, -14.982], [-0.271, 1.612, -13.446], [-3.21, 4.612, -13.455], [-9.219, 10.598, -13.44], [-6.3, 7.591, -13.436], [-7.244, 12.598, -13.435], [-4.261, 9.55, -13.426], [-1.312, 6.465, -13.429], [1.726, 3.645, -13.348], [-1.776, 9.072, -12.686], [-3.77, 7.06, -12.681], [-9.77, 13.185, -12.584], [-7.801, 15.157, -12.579], [-6.722, 10.068, -12.517], [-4.754, 11.994, -12.478], [1.226, 6.166, -12.482], [-0.775, 4.051, -12.428], [-8.324, 11.651, -11.288], [-0.235, 7.961, -11.282], [-6.174, 13.797, -11.285], [-5.322, 8.324, -11.22], [0.307, 1.143, -11.067], [-3.089, 10.508, -11.06], [1.046, 4.35, -10.862], [-9.213, 14.63, -10.631], [-5.828, 10.926, -10.234], [-2.058, 3.046, -10.143], [-2.007, 5.638, -9.787], [-6.015, 13.256, -9.026], [-0.108, 2.027, -8.739], [-3.979, 10.144, -8.684], [-4.135, 6.02, -8.618], [0.052, 6.098, -8.482], [-7.803, 10.037, -8.417], [-8.229, 14.053, -8.371], [-3.94, 8.028, -7.244], [0.036, 4.062, -7.143], [-0.087, 0.119, -7.143], [-7.875, 7.99, -7.054], [-4.052, 4.128, -7.066], [-8.124, 11.973, -6.951], [-5.985, 12.047, -5.68], [-10.151, 12.05, -5.649], [-2.032, 8.05, -5.667], [-5.898, 8.023, -5.665], [1.988, 4.007, -5.668], [-1.985, 4.0, -5.706], [-6.022, 10.037, -4.256], [-10.037, 10.037, -4.256], [-2.007, 6.022, -4.256], [-6.022, 6.022, -4.256], [2.007, 2.007, -4.256], [-2.007, 2.007, -4.256], [-4.015, 10.037, -2.844], [-8.029, 10.037, -2.844], [0.0, 6.022, -2.844], [-4.015, 6.022, -2.844], [-8.029, 14.051, -2.844], [0.0, 2.007, -2.844], [-8.029, 8.029, -1.422], [-8.029, 12.044, -1.422], [-4.015, 4.015, -1.422], [-4.015, 8.029, -1.422], [0.0, 0.0, -1.422], [0.0, 4.015, -1.422], [-6.022, 12.044, 0.0], [-10.037, 12.044, 0.0], [-2.007, 8.029, 0.0], [-6.022, 8.029, 0.0], [2.007, 4.015, 0.0], [-2.007, 4.015, 0.0], [-6.022, 10.037, 1.411], [-10.037, 10.037, 1.411], [-2.007, 6.022, 1.411], [-6.022, 6.022, 1.411], [2.007, 2.007, 1.411], [-2.007, 2.007, 1.411], [-4.015, 10.037, 2.822], [-8.029, 10.037, 2.822], [0.0, 6.022, 2.822], [-4.015, 6.022, 2.822], [-8.029, 14.051, 2.822], [0.0, 2.007, 2.822], [-8.029, 8.029, 4.245], [-8.029, 12.044, 4.245], [-4.015, 4.015, 4.245], [-4.015, 8.029, 4.245], [0.0, 0.0, 4.245], [0.0, 4.015, 4.245], [-6.01, 12.041, 5.657], [-10.035, 12.039, 5.662], [-2.007, 8.0, 5.703], [-6.016, 8.033, 5.688], [1.998, 4.042, 5.682], [-2.018, 3.994, 5.68], [1.966, 2.012, 7.036], [-9.97, 10.029, 7.051], [-2.01, 10.029, 7.085], [-6.015, 10.06, 7.082], [-1.993, 5.97, 7.113], [1.953, 6.032, 7.129], [-8.012, 13.997, 8.352], [-4.008, 5.938, 8.504], [-0.034, 2.098, 8.495], [-4.024, 10.128, 8.506], [-7.994, 10.056, 8.55], [-0.034, 5.964, 8.643], [3.992, 3.982, 9.668], [-4.029, 8.034, 9.74], [-7.983, 12.091, 9.928], [-0.059, 8.01, 10.061], [-8.003, 8.086, 10.056], [-0.017, 4.006, 10.176], [-10.193, 12.546, 11.21], [2.351, 2.946, 11.333], [-6.078, 12.666, 11.351], [-5.833, 8.001, 11.368], [-2.236, 7.992, 11.403], [-2.023, 3.262, 11.416], [0.446, 3.594, 12.673], [2.424, 5.405, 13.154], [-6.58, 14.482, 13.205], [-5.609, 9.542, 13.224], [-2.609, 6.401, 13.22], [-3.597, 11.434, 13.273], [-0.563, 8.455, 13.29], [-8.51, 12.385, 13.317], [-11.056, 12.969, 13.592], [-5.098, 6.948, 13.681], [-9.068, 14.94, 13.666], [-3.066, 8.981, 13.702], [-6.03, 11.971, 13.712], [-2.137, 3.962, 13.73], [-0.135, 5.926, 13.785], [-8.086, 9.95, 13.83], [-0.541, 2.423, 15.319], [1.443, 4.406, 15.372], [-7.585, 13.487, 15.44], [-9.631, 11.462, 15.447], [-1.584, 7.454, 15.453], [-6.574, 8.449, 15.478], [-3.597, 5.452, 15.459], [-4.588, 10.441, 15.489], [-4.081, 7.95, 16.104], [1.929, 1.928, 16.083], [-1.048, 4.945, 16.103], [-7.113, 10.949, 16.132], [3.943, 3.944, 16.105], [0.951, 6.949, 16.11], [-2.078, 9.954, 16.151], [-5.091, 12.954, 16.162], [-3.583, 11.458, 17.769], [-6.598, 14.476, 17.754], [2.448, 5.449, 17.686], [-0.567, 8.446, 17.746], [-5.59, 9.452, 17.797], [-8.598, 12.465, 17.77], [0.432, 3.428, 17.742], [-2.578, 6.444, 17.778], [-8.106, 9.953, 18.565], [0.931, 0.922, 18.53], [-2.079, 3.925, 18.528], [-5.093, 6.936, 18.556], [-6.086, 11.973, 18.564], [2.947, 2.942, 18.521], [-0.055, 5.946, 18.533], [-3.074, 8.956, 18.558], [-4.584, 10.461, 20.161], [-7.6, 13.477, 20.148], [1.446, 4.441, 20.126], [-1.57, 7.445, 20.146], [-6.596, 8.448, 20.163], [-9.609, 11.465, 20.152], [-0.573, 2.425, 20.126], [-3.582, 5.432, 20.148], [-7.096, 10.964, 20.945], [1.937, 1.931, 20.93], [-1.067, 4.931, 20.918], [-4.084, 7.946, 20.942], [-5.089, 12.971, 20.949], [3.948, 3.941, 20.931], [0.937, 6.943, 20.927], [-2.079, 9.957, 20.943], [-5.596, 9.453, 22.542], [-8.602, 12.471, 22.54], [0.431, 3.431, 22.541], [-2.583, 6.432, 22.523], [-3.585, 11.462, 22.55], [-6.59, 14.474, 22.539], [2.446, 5.441, 22.52], [-0.581, 8.45, 22.532], [-6.098, 11.966, 23.341], [2.953, 2.93, 23.323], [-0.076, 5.942, 23.302], [-3.091, 8.943, 23.342], [-8.099, 9.967, 23.344], [0.94, 0.92, 23.335], [-2.084, 3.932, 23.315], [-5.088, 6.945, 23.344]]}, "structure_relaxed_in_r2scan": {"lattice_angstrom": [[4.015, 4.015, 0.0], [-12.044, 12.044, 0.0], [3.734, -1.133, 40.599]], "species": ["Ir", "Ir", "Ir", "Ir", "Ir", "Ir", "Ir", "Ir", "Mo", "Mo", "Mo", "Mo", "Ir", "Ir", "Ir", "Ir", "Ir", "Ir", "Ir", "Ir", "Mo", "Mo", "Al", "Mo", "Ir", "Ir", "Ir", "Ir", "Ir", "Ir", "Ir", "Ir", "As", "As", "Ga", "As", "Al", "Al", "As", "Al", "Al", "Al", "As", "As", "As", "As", "As", "As", "As", "As", "Ga", "Ga", "Ga", "Ga", "Ga", "Ga", "As", "As", "As", "As", "As", "As", "Al", "Al", "Al", "Al", "Al", "Al", "As", "As", "As", "As", "As", "As", "Ga", "Ga", "Ga", "Ga", "Ga", "Ga", "As", "As", "As", "As", "As", "As", "Al", "Al", "Al", "Al", "Al", "Al", "As", "As", "As", "As", "As", "As", "Ga", "Ga", "Ga", "Ga", "Ga", "Ga", "As", "As", "As", "As", "As", "As", "Al", "Al", "Al", "Al", "Al", "Al", "As", "As", "As", "As", "As", "As", "Ga", "Ga", "Ga", "Ga", "Ga", "Ga", "As", "As", "As", "As", "As", "As", "Ir", "Al", "Al", "Al", "Al", "Ga", "Al", "Al", "Ir", "Ir", "Ir", "Ir", "Ir", "Ir", "Ir", "Ir", "Ir", "Ir", "Ir", "Ir", "Ir", "Ir", "Ir", "Ir", "Mo", "Mo", "Mo", "Mo", "Ir", "Ir", "Ir", "Ir", "Mo", "Mo", "Mo", "Mo", "Ir", "Ir", "Ir", "Ir", "Ir", "Ir", "Ir", "Ir", "Ir", "Ir", "Ir", "Ir", "Ir", "Ir", "Ir", "Ir", "Ir", "Ir", "Ir", "Ir", "Ir", "Ir", "Ir", "Ir", "Mo", "Mo", "Mo", "Mo", "Mo", "Mo", "Mo", "Mo", "Ir", "Ir", "Ir", "Ir", "Ir", "Ir", "Ir", "Ir", "Ir", "Ir", "Ir", "Ir"], "cartesian_positions_angstrom": [[-2.299, 5.544, -15.789], [-0.238, 7.613, -15.769], [-6.293, 13.595, -15.743], [-3.292, 10.575, -15.752], [-8.269, 11.627, -15.732], [-5.286, 8.582, -15.751], [2.725, 4.56, -15.718], [0.764, 2.596, -15.721], [-7.794, 9.061, -14.94], [-10.816, 12.118, -14.947], [-1.784, 3.087, -14.892], [-4.784, 6.064, -14.933], [-2.768, 8.052, -15.041], [-5.779, 11.081, -14.956], [-8.787, 14.132, -14.942], [0.217, 5.094, -14.978], [-0.292, 1.592, -13.424], [-3.241, 4.603, -13.419], [-9.244, 10.574, -13.414], [-6.322, 7.571, -13.39], [-7.278, 12.574, -13.379], [-4.259, 9.518, -13.411], [-1.316, 6.477, -13.4], [1.672, 3.644, -13.307], [-1.808, 9.036, -12.673], [-3.777, 7.063, -12.67], [-9.795, 13.16, -12.585], [-7.824, 15.128, -12.574], [-6.732, 10.046, -12.512], [-4.786, 11.968, -12.485], [1.183, 6.164, -12.479], [-0.827, 4.044, -12.399], [-8.324, 11.652, -11.248], [-0.232, 8.001, -11.219], [-6.177, 13.778, -11.273], [-5.336, 8.337, -11.191], [0.283, 1.12, -11.064], [-3.084, 10.522, -11.044], [1.037, 4.322, -10.872], [-9.246, 14.603, -10.635], [-5.848, 10.917, -10.213], [-2.085, 3.026, -10.124], [-1.958, 5.726, -9.837], [-6.02, 13.282, -9.019], [-0.102, 2.015, -8.754], [-3.962, 10.136, -8.696], [-4.124, 6.015, -8.641], [0.085, 6.143, -8.464], [-7.799, 10.058, -8.405], [-8.243, 14.051, -8.366], [-3.927, 8.008, -7.253], [0.04, 4.087, -7.16], [-0.085, 0.112, -7.142], [-7.87, 7.986, -7.063], [-4.04, 4.158, -7.047], [-8.116, 11.983, -6.937], [-5.976, 12.046, -5.675], [-10.155, 12.05, -5.643], [-2.031, 8.054, -5.661], [-5.888, 8.025, -5.668], [1.987, 4.008, -5.668], [-1.973, 4.005, -5.702], [-6.022, 10.037, -4.256], [-10.037, 10.037, -4.256], [-2.007, 6.022, -4.256], [-6.022, 6.022, -4.256], [2.007, 2.007, -4.256], [-2.007, 2.007, -4.256], [-4.015, 10.037, -2.844], [-8.029, 10.037, -2.844], [0.0, 6.022, -2.844], [-4.015, 6.022, -2.844], [-8.029, 14.051, -2.844], [0.0, 2.007, -2.844], [-8.029, 8.029, -1.422], [-8.029, 12.044, -1.422], [-4.015, 4.015, -1.422], [-4.015, 8.029, -1.422], [0.0, 0.0, -1.422], [0.0, 4.015, -1.422], [-6.022, 12.044, 0.0], [-10.037, 12.044, 0.0], [-2.007, 8.029, 0.0], [-6.022, 8.029, 0.0], [2.007, 4.015, 0.0], [-2.007, 4.015, 0.0], [-6.022, 10.037, 1.411], [-10.037, 10.037, 1.411], [-2.007, 6.022, 1.411], [-6.022, 6.022, 1.411], [2.007, 2.007, 1.411], [-2.007, 2.007, 1.411], [-4.015, 10.037, 2.822], [-8.029, 10.037, 2.822], [0.0, 6.022, 2.822], [-4.015, 6.022, 2.822], [-8.029, 14.051, 2.822], [0.0, 2.007, 2.822], [-8.029, 8.029, 4.245], [-8.029, 12.044, 4.245], [-4.015, 4.015, 4.245], [-4.015, 8.029, 4.245], [0.0, 0.0, 4.245], [0.0, 4.015, 4.245], [-6.014, 12.05, 5.651], [-10.04, 12.047, 5.66], [-2.014, 7.995, 5.695], [-6.023, 8.034, 5.68], [1.993, 4.045, 5.684], [-2.023, 3.989, 5.679], [1.945, 2.016, 7.057], [-9.986, 10.037, 7.061], [-2.031, 10.026, 7.085], [-6.038, 10.063, 7.079], [-2.01, 5.966, 7.125], [1.933, 6.031, 7.159], [-8.027, 13.996, 8.366], [-4.042, 5.947, 8.506], [-0.048, 2.122, 8.534], [-4.052, 10.115, 8.499], [-8.009, 10.059, 8.55], [-0.068, 5.957, 8.66], [3.978, 3.991, 9.675], [-4.084, 8.033, 9.749], [-7.969, 12.092, 9.968], [-0.152, 8.021, 10.056], [-8.04, 8.069, 10.035], [-0.154, 4.027, 10.287], [-10.192, 12.594, 11.197], [2.331, 2.968, 11.342], [-6.04, 12.737, 11.343], [-5.911, 8.027, 11.358], [-2.293, 7.996, 11.374], [-2.195, 3.207, 11.37], [0.496, 3.621, 12.757], [2.45, 5.438, 13.143], [-6.569, 14.483, 13.231], [-5.576, 9.558, 13.186], [-2.578, 6.386, 13.151], [-3.567, 11.426, 13.281], [-0.537, 8.468, 13.281], [-8.509, 12.394, 13.308], [-11.065, 12.986, 13.614], [-5.047, 6.93, 13.716], [-9.056, 14.916, 13.693], [-3.069, 8.969, 13.73], [-6.035, 11.978, 13.723], [-2.071, 3.978, 13.727], [-0.091, 5.964, 13.8], [-8.089, 9.958, 13.829], [-0.517, 2.425, 15.336], [1.477, 4.415, 15.375], [-7.574, 13.485, 15.449], [-9.609, 11.466, 15.441], [-1.551, 7.45, 15.446], [-6.556, 8.453, 15.452], [-3.557, 5.449, 15.444], [-4.562, 10.446, 15.47], [-4.058, 7.943, 16.056], [1.951, 1.927, 16.066], [-1.027, 4.945, 16.072], [-7.091, 10.945, 16.097], [3.963, 3.95, 16.059], [0.977, 6.94, 16.061], [-2.048, 9.957, 16.091], [-5.066, 12.971, 16.11], [-3.558, 11.462, 17.724], [-6.576, 14.476, 17.722], [2.472, 5.442, 17.652], [-0.547, 8.452, 17.705], [-5.572, 9.453, 17.779], [-8.577, 12.467, 17.78], [0.45, 3.432, 17.753], [-2.554, 6.444, 17.776], [-8.099, 9.942, 18.528], [0.937, 0.909, 18.495], [-2.082, 3.902, 18.492], [-5.087, 6.927, 18.511], [-6.049, 11.986, 18.518], [2.977, 2.953, 18.488], [-0.013, 5.966, 18.494], [-3.038, 8.972, 18.508], [-4.563, 10.464, 20.122], [-7.579, 13.478, 20.112], [1.47, 4.447, 20.094], [-1.554, 7.446, 20.106], [-6.575, 8.448, 20.124], [-9.592, 11.462, 20.121], [-0.562, 2.418, 20.093], [-3.563, 5.432, 20.11], [-7.081, 10.958, 20.885], [1.955, 1.93, 20.866], [-1.045, 4.935, 20.848], [-4.067, 7.95, 20.879], [-5.07, 12.968, 20.895], [3.965, 3.937, 20.888], [0.953, 6.943, 20.877], [-2.059, 9.955, 20.885], [-5.57, 9.455, 22.499], [-8.579, 12.469, 22.496], [0.454, 3.429, 22.479], [-2.566, 6.439, 22.469], [-3.562, 11.467, 22.497], [-6.575, 14.472, 22.494], [2.465, 5.443, 22.477], [-0.563, 8.449, 22.485], [-6.08, 11.959, 23.253], [2.958, 2.917, 23.245], [-0.067, 5.931, 23.22], [-3.071, 8.948, 23.256], [-8.07, 9.973, 23.256], [0.972, 0.93, 23.253], [-2.055, 3.946, 23.226], [-5.064, 6.948, 23.249]]}}, {"contact_face": "(0001)", "contact_strains_percent": [3.2, -0.7], "area_angstrom2": 80.6, "formula": "Al21As42Ga21Ir73Mo23", "electron_barrier_eV": 0.9, "hole_barrier_eV": 0.84, "interface_energy_J_per_m2": 1.52, "rough_electron_barriers_at_the_semiconductors_upper_and_lower_faces_from_the_field_in_its_middle_eV": [0.8, 1.01], "k_mesh": [6, 2, 1], "largest_force_eV_per_angstrom": 0.064, "relaxation_settled": true, "thickest_mixed_layer_angstrom": 0.5, "contact_atoms": 96, "contact_atoms_over_3.6_angstrom_from_the_semiconductors": 69, "structure_from_the_learned_potential": {"lattice_angstrom": [[4.015, 4.015, 0.0], [-12.044, 8.029, 0.0], [-4.572, 1.96, 40.817]], "species": ["Mo", "Mo", "Ir", "Ir", "Ir", "Mo", "Ir", "Ir", "Ir", "Ir", "Ir", "Ir", "Al", "Mo", "Ir", "Ir", "Mo", "Ir", "Ir", "Ir", "Ir", "Ir", "Ir", "Ir", "As", "Al", "As", "Al", "As", "Al", "Al", "Al", "As", "As", "As", "As", "As", "Ga", "Ga", "Ga", "Ga", "Ga", "As", "As", "As", "As", "As", "Al", "Al", "Al", "Al", "Al", "As", "As", "As", "As", "As", "Ga", "Ga", "Ga", "Ga", "Ga", "As", "As", "As", "As", "As", "Al", "Al", "Al", "Al", "Al", "As", "As", "As", "As", "As", "Ga", "Ga", "Ga", "Ga", "Ga", "As", "As", "As", "As", "As", "Al", "Al", "Al", "Al", "Al", "As", "As", "As", "As", "As", "Ga", "Ga", "Ga", "Ga", "Ir", "Ga", "Ga", "As", "As", "As", "As", "Ir", "Ir", "Ir", "Ir", "Mo", "Ir", "Ir", "Ir", "Ir", "Ir", "Mo", "Mo", "Ir", "Ir", "Ir", "Ir", "Ir", "Ir", "Ir", "Ir", "Mo", "Ir", "Mo", "Mo", "Ir", "Ir", "Ir", "Ir", "Ir", "Ir", "Mo", "Mo", "Mo", "Ir", "Ir", "Ir", "Mo", "Mo", "Mo", "Ir", "Ir", "Ir", "Ir", "Ir", "Ir", "Ir", "Ir", "Ir", "Ir", "Ir", "Ir", "Ir", "Ir", "Ir", "Mo", "Mo", "Mo", "Ir", "Ir", "Ir", "Mo", "Mo", "Mo", "Ir", "Ir", "Ir", "Ir", "Ir", "Ir", "Ir", "Ir", "Ir"], "cartesian_positions_angstrom": [[-4.464, 6.726, -14.555], [-9.802, 8.095, -14.565], [-7.792, 10.025, -14.605], [-0.422, 0.75, -14.582], [-3.796, 4.018, -14.554], [0.904, 5.351, -14.512], [-7.115, 7.376, -14.564], [-5.128, 9.367, -14.561], [-1.811, 6.042, -14.536], [-1.055, 3.403, -14.529], [1.542, 2.714, -14.539], [-6.498, 4.681, -14.524], [3.228, 3.224, -12.593], [-2.239, 4.454, -12.474], [-4.88, 5.104, -12.4], [-6.248, 10.49, -12.42], [-7.611, 5.847, -12.422], [-1.49, 1.871, -12.35], [-8.256, 8.441, -12.364], [-0.239, 6.459, -12.358], [1.126, 1.081, -12.339], [-5.627, 7.85, -12.33], [-2.904, 7.093, -12.253], [0.67, 3.719, -12.038], [-9.748, 7.89, -10.54], [-4.694, 6.666, -10.478], [-1.075, 3.303, -10.357], [1.011, 5.535, -10.457], [-6.388, 4.677, -10.364], [-6.247, 9.26, -10.262], [-1.794, 6.112, -10.098], [1.777, 2.355, -10.166], [-8.126, 10.016, -8.736], [-8.198, 5.839, -8.706], [0.074, 2.103, -8.416], [-3.736, 6.062, -8.403], [0.024, 6.001, -8.36], [-8.091, 7.979, -7.263], [-8.038, 11.944, -7.178], [-3.999, 4.057, -7.08], [-4.0, 8.058, -7.044], [0.005, 4.022, -6.94], [-10.046, 8.018, -5.733], [-1.985, 8.051, -5.652], [-6.084, 8.019, -5.729], [2.062, 4.012, -5.65], [-2.028, 4.014, -5.617], [-6.022, 10.037, -4.256], [-2.007, 6.022, -4.256], [-6.022, 6.022, -4.256], [-10.037, 10.037, -4.256], [-2.007, 2.007, -4.256], [-8.029, 6.022, -2.844], [0.0, 6.022, -2.844], [-4.015, 6.022, -2.844], [-8.029, 10.037, -2.844], [0.0, 2.007, -2.844], [-8.029, 8.029, -1.422], [-4.015, 4.015, -1.422], [-4.015, 8.029, -1.422], [0.0, 0.0, -1.422], [0.0, 4.015, -1.422], [-10.037, 8.029, 0.0], [-2.007, 8.029, 0.0], [-6.022, 8.029, 0.0], [2.007, 4.015, 0.0], [-2.007, 4.015, 0.0], [-6.022, 10.037, 1.411], [-2.007, 6.022, 1.411], [-6.022, 6.022, 1.411], [-10.037, 10.037, 1.411], [-2.007, 2.007, 1.411], [-8.029, 6.022, 2.822], [0.0, 6.022, 2.822], [-4.015, 6.022, 2.822], [-8.029, 10.037, 2.822], [0.0, 2.007, 2.822], [-8.029, 8.029, 4.245], [-4.015, 4.015, 4.245], [-4.015, 8.029, 4.245], [0.0, 0.0, 4.245], [0.0, 4.015, 4.245], [-10.017, 7.96, 5.718], [-2.021, 8.062, 5.66], [-6.033, 8.027, 5.763], [2.038, 3.969, 5.651], [-2.029, 4.042, 5.617], [-2.038, 2.018, 6.932], [-2.095, 6.044, 7.011], [-9.948, 9.987, 7.064], [-6.142, 5.978, 7.186], [-5.938, 10.02, 7.265], [-0.005, 2.199, 8.252], [-0.044, 5.959, 8.316], [-4.063, 6.176, 8.448], [-8.008, 10.009, 8.638], [-8.012, 6.045, 8.867], [-0.138, 0.216, 9.522], [-4.06, 3.989, 9.554], [-0.031, 4.054, 9.837], [-4.74, 8.585, 10.888], [-4.07, 6.165, 10.938], [-6.697, 6.48, 11.017], [-7.804, 9.355, 11.053], [2.003, 4.354, 11.105], [-1.924, 7.36, 11.15], [-2.057, 3.609, 11.18], [-10.481, 8.284, 11.272], [-6.387, 8.062, 12.929], [-5.644, 5.28, 13.03], [-6.992, 10.698, 13.055], [-8.329, 5.978, 13.06], [-2.299, 1.964, 13.106], [-2.982, 4.713, 13.122], [-0.342, 3.985, 13.175], [0.372, 1.297, 13.174], [-0.915, 6.608, 13.191], [2.338, 3.26, 13.199], [-3.652, 7.346, 13.252], [-9.046, 8.648, 13.278], [-4.836, 8.453, 15.279], [-0.793, 2.416, 15.3], [-9.474, 7.075, 15.303], [-7.433, 9.122, 15.3], [-3.426, 3.124, 15.311], [-4.139, 5.783, 15.305], [-2.078, 7.814, 15.309], [1.22, 4.418, 15.32], [-6.782, 6.452, 15.249], [-10.149, 9.786, 15.352], [-8.125, 11.79, 15.298], [-1.44, 5.093, 15.319], [-6.352, 7.989, 17.492], [-0.994, 6.666, 17.5], [0.327, 1.3, 17.51], [-5.681, 5.334, 17.496], [-0.324, 3.981, 17.51], [-7.011, 10.672, 17.502], [-9.016, 8.673, 17.51], [-3.672, 7.347, 17.497], [-2.34, 1.985, 17.511], [-8.342, 5.998, 17.486], [-3.003, 4.67, 17.509], [2.354, 3.326, 17.507], [-6.794, 6.441, 19.696], [-1.439, 5.107, 19.695], [-8.13, 11.791, 19.694], [-9.468, 7.108, 19.687], [-4.121, 5.784, 19.687], [1.235, 4.438, 19.696], [-10.146, 9.792, 19.688], [-4.794, 8.46, 19.687], [-3.46, 3.109, 19.695], [-7.465, 9.115, 19.69], [-2.117, 7.786, 19.69], [-0.78, 2.431, 19.696], [-6.349, 8.0, 21.888], [-0.999, 6.669, 21.884], [0.342, 1.307, 21.876], [-5.671, 5.326, 21.886], [-0.32, 3.99, 21.883], [-7.009, 10.671, 21.884], [-9.028, 8.671, 21.876], [-3.677, 7.342, 21.88], [-2.34, 1.99, 21.88], [-8.359, 5.997, 21.888], [-3.001, 4.672, 21.882], [2.351, 3.321, 21.882], [-6.789, 6.44, 24.069], [-1.445, 5.11, 24.086], [-8.129, 11.789, 24.054], [-9.476, 7.112, 24.085], [-4.112, 5.786, 24.082], [1.241, 4.445, 24.073], [-10.147, 9.787, 24.062], [-4.794, 8.449, 24.09], [-3.45, 3.117, 24.066], [-7.474, 9.117, 24.078], [-2.129, 7.789, 24.076], [-0.779, 2.422, 24.06]]}, "structure_relaxed_in_r2scan": {"lattice_angstrom": [[4.015, 4.015, 0.0], [-12.044, 8.029, 0.0], [-4.609, 1.973, 40.76]], "species": ["Mo", "Mo", "Ir", "Ir", "Ir", "Mo", "Ir", "Ir", "Ir", "Ir", "Ir", "Ir", "Al", "Mo", "Ir", "Ir", "Mo", "Ir", "Ir", "Ir", "Ir", "Ir", "Ir", "Ir", "As", "Al", "As", "Al", "As", "Al", "Al", "Al", "As", "As", "As", "As", "As", "Ga", "Ga", "Ga", "Ga", "Ga", "As", "As", "As", "As", "As", "Al", "Al", "Al", "Al", "Al", "As", "As", "As", "As", "As", "Ga", "Ga", "Ga", "Ga", "Ga", "As", "As", "As", "As", "As", "Al", "Al", "Al", "Al", "Al", "As", "As", "As", "As", "As", "Ga", "Ga", "Ga", "Ga", "Ga", "As", "As", "As", "As", "As", "Al", "Al", "Al", "Al", "Al", "As", "As", "As", "As", "As", "Ga", "Ga", "Ga", "Ga", "Ir", "Ga", "Ga", "As", "As", "As", "As", "Ir", "Ir", "Ir", "Ir", "Mo", "Ir", "Ir", "Ir", "Ir", "Ir", "Mo", "Mo", "Ir", "Ir", "Ir", "Ir", "Ir", "Ir", "Ir", "Ir", "Mo", "Ir", "Mo", "Mo", "Ir", "Ir", "Ir", "Ir", "Ir", "Ir", "Mo", "Mo", "Mo", "Ir", "Ir", "Ir", "Mo", "Mo", "Mo", "Ir", "Ir", "Ir", "Ir", "Ir", "Ir", "Ir", "Ir", "Ir", "Ir", "Ir", "Ir", "Ir", "Ir", "Ir", "Mo", "Mo", "Mo", "Ir", "Ir", "Ir", "Mo", "Mo", "Mo", "Ir", "Ir", "Ir", "Ir", "Ir", "Ir", "Ir", "Ir", "Ir"], "cartesian_positions_angstrom": [[-4.417, 6.708, -14.564], [-9.761, 8.068, -14.561], [-7.734, 10.009, -14.597], [-0.38, 0.73, -14.595], [-3.737, 4.021, -14.594], [0.956, 5.337, -14.525], [-7.093, 7.352, -14.604], [-5.062, 9.38, -14.6], [-1.773, 6.021, -14.568], [-1.02, 3.399, -14.572], [1.59, 2.711, -14.556], [-6.438, 4.671, -14.561], [3.27, 3.206, -12.571], [-2.201, 4.464, -12.487], [-4.833, 5.119, -12.469], [-6.159, 10.499, -12.44], [-7.552, 5.827, -12.479], [-1.449, 1.894, -12.414], [-8.223, 8.407, -12.396], [-0.195, 6.465, -12.4], [1.164, 1.07, -12.369], [-5.587, 7.856, -12.37], [-2.87, 7.083, -12.312], [0.713, 3.737, -12.053], [-9.683, 7.894, -10.514], [-4.668, 6.622, -10.511], [-1.055, 3.384, -10.382], [1.052, 5.611, -10.485], [-6.456, 4.743, -10.427], [-6.25, 9.265, -10.25], [-1.757, 6.213, -10.122], [1.734, 2.338, -10.163], [-8.152, 10.017, -8.742], [-8.3, 5.86, -8.604], [0.08, 2.061, -8.396], [-3.691, 6.086, -8.413], [0.044, 5.987, -8.376], [-8.146, 7.982, -7.241], [-8.038, 11.925, -7.162], [-4.011, 4.061, -7.106], [-4.031, 8.067, -7.02], [0.003, 3.996, -6.949], [-10.068, 8.025, -5.692], [-1.99, 8.047, -5.656], [-6.118, 8.012, -5.713], [2.055, 4.011, -5.647], [-2.04, 4.016, -5.632], [-6.022, 10.037, -4.256], [-2.007, 6.022, -4.256], [-6.022, 6.022, -4.256], [-10.037, 10.037, -4.256], [-2.007, 2.007, -4.256], [-8.029, 6.022, -2.844], [0.0, 6.022, -2.844], [-4.015, 6.022, -2.844], [-8.029, 10.037, -2.844], [0.0, 2.007, -2.844], [-8.029, 8.029, -1.422], [-4.015, 4.015, -1.422], [-4.015, 8.029, -1.422], [0.0, 0.0, -1.422], [0.0, 4.015, -1.422], [-10.037, 8.029, 0.0], [-2.007, 8.029, 0.0], [-6.022, 8.029, 0.0], [2.007, 4.015, 0.0], [-2.007, 4.015, 0.0], [-6.022, 10.037, 1.411], [-2.007, 6.022, 1.411], [-6.022, 6.022, 1.411], [-10.037, 10.037, 1.411], [-2.007, 2.007, 1.411], [-8.029, 6.022, 2.822], [0.0, 6.022, 2.822], [-4.015, 6.022, 2.822], [-8.029, 10.037, 2.822], [0.0, 2.007, 2.822], [-8.029, 8.029, 4.245], [-4.015, 4.015, 4.245], [-4.015, 8.029, 4.245], [0.0, 0.0, 4.245], [0.0, 4.015, 4.245], [-10.019, 7.955, 5.716], [-2.019, 8.059, 5.645], [-6.035, 8.023, 5.761], [2.038, 3.961, 5.646], [-2.026, 4.042, 5.611], [-2.022, 2.012, 6.928], [-2.095, 6.046, 7.014], [-9.956, 9.982, 7.075], [-6.127, 5.959, 7.192], [-5.933, 10.023, 7.275], [-0.007, 2.192, 8.267], [-0.027, 5.97, 8.303], [-4.057, 6.205, 8.44], [-8.003, 10.0, 8.653], [-7.984, 6.0, 8.878], [-0.207, 0.202, 9.529], [-4.09, 4.021, 9.523], [-0.07, 4.07, 9.849], [-4.713, 8.589, 10.939], [-4.009, 6.177, 10.957], [-6.649, 6.491, 11.003], [-7.744, 9.321, 11.056], [1.958, 4.337, 11.1], [-1.863, 7.318, 11.154], [-2.112, 3.663, 11.168], [-10.541, 8.326, 11.284], [-6.404, 8.049, 12.96], [-5.658, 5.246, 13.024], [-6.997, 10.702, 13.057], [-8.308, 5.95, 13.099], [-2.281, 1.988, 13.032], [-2.958, 4.724, 13.194], [-0.361, 3.986, 13.208], [0.372, 1.29, 13.234], [-0.919, 6.62, 13.237], [2.332, 3.289, 13.235], [-3.644, 7.363, 13.263], [-9.067, 8.684, 13.269], [-4.838, 8.472, 15.28], [-0.788, 2.43, 15.333], [-9.461, 7.094, 15.296], [-7.464, 9.126, 15.311], [-3.424, 3.136, 15.331], [-4.146, 5.81, 15.313], [-2.086, 7.808, 15.329], [1.22, 4.427, 15.358], [-6.78, 6.454, 15.241], [-10.15, 9.8, 15.367], [-8.134, 11.791, 15.303], [-1.427, 5.104, 15.317], [-6.331, 7.992, 17.493], [-0.969, 6.661, 17.5], [0.343, 1.294, 17.513], [-5.666, 5.33, 17.489], [-0.314, 3.979, 17.519], [-6.991, 10.668, 17.498], [-9.014, 8.665, 17.485], [-3.663, 7.345, 17.478], [-2.33, 1.985, 17.481], [-8.333, 5.987, 17.485], [-2.987, 4.663, 17.514], [2.374, 3.315, 17.516], [-6.791, 6.449, 19.661], [-1.437, 5.114, 19.67], [-8.13, 11.799, 19.667], [-9.474, 7.114, 19.665], [-4.125, 5.796, 19.663], [1.229, 4.449, 19.68], [-10.15, 9.802, 19.667], [-4.798, 8.471, 19.66], [-3.464, 3.123, 19.679], [-7.474, 9.125, 19.663], [-2.117, 7.798, 19.667], [-0.789, 2.44, 19.682], [-6.334, 7.999, 21.842], [-0.985, 6.672, 21.838], [0.355, 1.31, 21.838], [-5.658, 5.327, 21.841], [-0.31, 3.984, 21.848], [-6.994, 10.664, 21.838], [-9.02, 8.674, 21.832], [-3.671, 7.337, 21.842], [-2.335, 1.988, 21.845], [-8.343, 5.987, 21.837], [-2.983, 4.669, 21.846], [2.362, 3.313, 21.84], [-6.797, 6.45, 24.013], [-1.442, 5.118, 24.048], [-8.13, 11.798, 23.989], [-9.486, 7.118, 24.002], [-4.118, 5.795, 24.019], [1.229, 4.457, 24.004], [-10.148, 9.798, 24.0], [-4.792, 8.457, 24.029], [-3.467, 3.121, 24.009], [-7.468, 9.139, 24.006], [-2.12, 7.797, 23.995], [-0.79, 2.441, 24.0]]}}, {"contact_face": "(10-10)", "contact_strains_percent": [4.8, -4.5], "area_angstrom2": 96.7, "formula": "Al25As51Ga24Ir74Mo24", "electron_barrier_eV": 1.21, "hole_barrier_eV": 0.52, "interface_energy_J_per_m2": 1.44, "rough_electron_barriers_at_the_semiconductors_upper_and_lower_faces_from_the_field_in_its_middle_eV": [1.03, 1.4], "k_mesh": [4, 4, 1], "largest_force_eV_per_angstrom": 0.046, "relaxation_settled": true, "thickest_mixed_layer_angstrom": 0.3, "contact_atoms": 98, "contact_atoms_over_3.6_angstrom_from_the_semiconductors": 64, "structure_from_the_learned_potential": {"lattice_angstrom": [[4.015, 8.029, 0.0], [-8.029, 8.029, 0.0], [-4.242, 1.726, 37.633]], "species": ["Ir", "Ir", "Ir", "Ir", "Ir", "Ir", "Ir", "Ir", "Mo", "Mo", "Mo", "Mo", "Ir", "Ir", "Ir", "Ir", "Ir", "Ir", "Ir", "Ir", "Mo", "Mo", "Mo", "Mo", "Ir", "Ir", "Ir", "Ir", "Ir", "Ir", "Ir", "Ir", "As", "As", "Al", "As", "Ir", "As", "Al", "Al", "As", "Al", "Al", "Al", "As", "As", "As", "As", "As", "As", "Ga", "Ga", "Ga", "Ga", "Ga", "Ga", "As", "As", "As", "As", "As", "As", "Al", "Al", "Al", "Al", "Al", "Al", "As", "As", "As", "As", "As", "As", "Ga", "Ga", "Ga", "Ga", "Ga", "Ga", "As", "As", "As", "As", "As", "As", "Al", "Al", "Al", "Al", "Al", "Al", "As", "As", "As", "As", "As", "As", "Ga", "Ga", "Ga", "Ga", "Ga", "Ga", "As", "As", "As", "As", "As", "As", "Al", "Al", "Al", "Al", "Al", "Al", "As", "As", "As", "As", "As", "As", "Ga", "Ga", "Ga", "Ga", "Ga", "Ga", "As", "Ir", "Al", "As", "As", "As", "Ir", "Ir", "Ir", "Ir", "Ir", "Ir", "Ir", "Ir", "Mo", "Mo", "Mo", "Mo", "Ir", "Ir", "Ir", "Ir", "Ir", "Ir", "Ir", "Ir", "Mo", "Mo", "Mo", "Mo", "Ir", "Ir", "Ir", "Ir", "Ir", "Ir", "Ir", "Ir", "Ir", "Ir", "Ir", "Ir", "Ir", "Ir", "Ir", "Ir", "Mo", "Mo", "Mo", "Mo", "Ir", "Ir", "Ir", "Ir", "Ir", "Ir", "Ir", "Ir", "Mo", "Mo", "Mo", "Mo", "Ir", "Ir", "Ir", "Ir", "Ir", "Ir", "Ir", "Ir"], "cartesian_positions_angstrom": [[-4.421, 7.646, -15.65], [-2.43, 11.662, -15.634], [-6.967, 8.662, -15.625], [-4.974, 12.677, -15.613], [0.589, 5.644, -15.596], [-1.949, 6.638, -15.594], [-1.405, 1.628, -15.571], [0.062, 10.659, -15.559], [-2.702, 14.168, -14.828], [-4.69, 10.155, -14.782], [-1.663, 4.144, -14.733], [0.339, 8.148, -14.717], [-4.215, 5.149, -14.791], [0.827, 3.14, -14.795], [-2.167, 9.16, -14.784], [2.804, 7.142, -14.748], [-5.675, 8.135, -13.346], [-3.697, 12.146, -13.328], [-0.644, 6.128, -13.243], [1.325, 10.159, -13.209], [-3.178, 7.144, -13.243], [-0.149, 1.134, -13.24], [1.829, 5.149, -13.17], [-1.155, 11.158, -13.165], [-5.451, 5.661, -12.43], [-5.959, 10.574, -12.443], [-3.935, 14.668, -12.432], [-2.932, 4.669, -12.419], [-3.403, 9.676, -12.408], [-0.92, 8.684, -12.364], [-0.441, 3.553, -12.277], [1.648, 7.678, -12.228], [-6.218, 7.627, -11.034], [-3.169, 12.531, -11.011], [-0.275, 6.772, -10.85], [-2.787, 7.79, -10.853], [0.222, 10.64, -10.79], [1.477, 4.188, -10.796], [-1.497, 1.54, -10.735], [-4.541, 4.921, -10.309], [-1.861, 4.17, -10.257], [2.465, 6.455, -10.187], [-2.174, 10.168, -10.149], [-5.918, 9.908, -9.934], [-0.024, 1.838, -8.643], [0.308, 6.136, -8.578], [-3.762, 14.084, -8.562], [-0.153, 10.086, -8.464], [-3.997, 10.07, -8.45], [-3.729, 5.958, -8.355], [-0.034, 3.972, -7.266], [0.008, 8.038, -7.124], [-4.078, 12.13, -7.106], [-4.026, 8.031, -7.085], [-4.007, 16.008, -7.09], [-0.041, 12.046, -6.979], [-2.078, 12.045, -5.625], [-6.022, 8.031, -5.649], [1.937, 4.014, -5.706], [2.009, 8.039, -5.661], [-1.967, 4.001, -5.681], [-1.996, 8.032, -5.669], [-2.007, 10.037, -4.256], [-6.022, 6.022, -4.256], [-6.022, 10.037, -4.256], [2.007, 6.022, -4.256], [2.007, 10.037, -4.256], [-2.007, 6.022, -4.256], [0.0, 10.037, -2.844], [-4.015, 6.022, -2.844], [-4.015, 10.037, -2.844], [-4.015, 14.051, -2.844], [0.0, 2.007, -2.844], [0.0, 6.022, -2.844], [0.0, 12.044, -1.422], [-4.015, 8.029, -1.422], [-4.015, 12.044, -1.422], [0.0, 0.0, -1.422], [0.0, 4.015, -1.422], [0.0, 8.029, -1.422], [-2.007, 12.044, 0.0], [-6.022, 8.029, 0.0], [2.007, 4.015, 0.0], [2.007, 8.029, 0.0], [-2.007, 4.015, 0.0], [-2.007, 8.029, 0.0], [-2.007, 10.037, 1.411], [-6.022, 6.022, 1.411], [-6.022, 10.037, 1.411], [2.007, 6.022, 1.411], [2.007, 10.037, 1.411], [-2.007, 6.022, 1.411], [0.0, 10.037, 2.822], [-4.015, 6.022, 2.822], [-4.015, 10.037, 2.822], [-4.015, 14.051, 2.822], [0.0, 2.007, 2.822], [0.0, 6.022, 2.822], [0.0, 12.044, 4.245], [-4.015, 8.029, 4.245], [-4.015, 12.044, 4.245], [0.0, 0.0, 4.245], [0.0, 4.015, 4.245], [0.0, 8.029, 4.245], [-2.029, 12.04, 5.691], [-6.008, 8.035, 5.664], [2.04, 4.059, 5.678], [2.018, 7.995, 5.654], [-2.009, 4.066, 5.72], [-2.037, 8.005, 5.653], [1.884, 10.016, 7.008], [-5.892, 10.075, 7.033], [-2.03, 9.988, 7.069], [-2.07, 14.068, 7.106], [2.118, 6.035, 7.155], [-2.142, 6.093, 7.193], [0.017, 1.854, 8.217], [0.026, 6.104, 8.406], [-0.05, 9.636, 8.38], [-4.194, 6.118, 8.605], [-3.986, 9.928, 8.619], [-3.951, 13.977, 8.671], [-0.191, 3.929, 9.413], [-3.359, 11.726, 10.158], [-0.44, 11.021, 10.26], [-4.563, 8.072, 10.223], [0.493, 0.992, 10.386], [0.54, 6.712, 10.685], [1.733, 8.862, 10.812], [-4.627, 5.372, 10.934], [-3.153, 14.279, 11.004], [-1.827, 8.225, 11.021], [1.841, 3.657, 11.041], [-2.152, 4.492, 11.08], [-6.175, 8.264, 12.298], [-1.712, 11.369, 12.423], [-4.214, 12.336, 12.433], [0.927, 10.467, 12.447], [-3.621, 7.429, 12.494], [-1.164, 6.321, 12.517], [-0.641, 1.361, 12.561], [1.345, 5.388, 12.61], [1.135, 7.912, 13.296], [-3.91, 9.869, 13.309], [-1.885, 13.854, 13.325], [-0.87, 3.826, 13.354], [-6.416, 10.822, 13.31], [-1.377, 8.878, 13.32], [-4.403, 14.862, 13.335], [-3.452, 4.902, 13.356], [-2.927, 11.885, 14.838], [-4.94, 7.861, 14.836], [0.088, 5.867, 14.905], [2.102, 9.885, 14.904], [-0.409, 10.874, 14.806], [-7.414, 8.852, 14.82], [-2.399, 6.879, 14.86], [-5.418, 12.895, 14.862], [-5.149, 10.364, 15.658], [-2.676, 9.385, 15.659], [-2.136, 4.366, 15.677], [2.337, 7.367, 15.68], [-4.687, 5.36, 15.68], [-0.141, 8.383, 15.687], [-3.165, 14.388, 15.698], [0.357, 3.343, 15.698], [1.351, 5.359, 17.262], [-0.655, 1.339, 17.245], [-1.67, 11.38, 17.244], [-3.676, 7.369, 17.242], [-4.157, 12.376, 17.253], [-6.159, 8.372, 17.249], [0.854, 10.389, 17.249], [-1.154, 6.371, 17.264], [-4.411, 14.89, 18.073], [-6.416, 10.878, 18.08], [-3.415, 4.863, 18.079], [-1.406, 8.879, 18.073], [-1.908, 13.89, 18.068], [-3.913, 9.874, 18.074], [-0.9, 3.853, 18.075], [1.101, 7.873, 18.076], [-5.41, 12.882, 19.65], [-7.42, 8.864, 19.63], [-0.407, 10.882, 19.637], [-2.419, 6.874, 19.637], [-2.91, 11.885, 19.642], [-4.918, 7.871, 19.639], [2.111, 9.879, 19.626], [0.1, 5.862, 19.644], [-4.666, 5.365, 20.465], [-2.654, 9.386, 20.474], [0.368, 3.35, 20.447], [2.362, 7.368, 20.447], [-3.173, 14.384, 20.473], [-5.17, 10.375, 20.488], [-2.17, 4.361, 20.45], [-0.172, 8.373, 20.462]]}, "structure_relaxed_in_r2scan": {"lattice_angstrom": [[4.015, 8.029, 0.0], [-8.029, 8.029, 0.0], [-4.202, 1.658, 37.606]], "species": ["Ir", "Ir", "Ir", "Ir", "Ir", "Ir", "Ir", "Ir", "Mo", "Mo", "Mo", "Mo", "Ir", "Ir", "Ir", "Ir", "Ir", "Ir", "Ir", "Ir", "Mo", "Mo", "Mo", "Mo", "Ir", "Ir", "Ir", "Ir", "Ir", "Ir", "Ir", "Ir", "As", "As", "Al", "As", "Ir", "As", "Al", "Al", "As", "Al", "Al", "Al", "As", "As", "As", "As", "As", "As", "Ga", "Ga", "Ga", "Ga", "Ga", "Ga", "As", "As", "As", "As", "As", "As", "Al", "Al", "Al", "Al", "Al", "Al", "As", "As", "As", "As", "As", "As", "Ga", "Ga", "Ga", "Ga", "Ga", "Ga", "As", "As", "As", "As", "As", "As", "Al", "Al", "Al", "Al", "Al", "Al", "As", "As", "As", "As", "As", "As", "Ga", "Ga", "Ga", "Ga", "Ga", "Ga", "As", "As", "As", "As", "As", "As", "Al", "Al", "Al", "Al", "Al", "Al", "As", "As", "As", "As", "As", "As", "Ga", "Ga", "Ga", "Ga", "Ga", "Ga", "As", "Ir", "Al", "As", "As", "As", "Ir", "Ir", "Ir", "Ir", "Ir", "Ir", "Ir", "Ir", "Mo", "Mo", "Mo", "Mo", "Ir", "Ir", "Ir", "Ir", "Ir", "Ir", "Ir", "Ir", "Mo", "Mo", "Mo", "Mo", "Ir", "Ir", "Ir", "Ir", "Ir", "Ir", "Ir", "Ir", "Ir", "Ir", "Ir", "Ir", "Ir", "Ir", "Ir", "Ir", "Mo", "Mo", "Mo", "Mo", "Ir", "Ir", "Ir", "Ir", "Ir", "Ir", "Ir", "Ir", "Mo", "Mo", "Mo", "Mo", "Ir", "Ir", "Ir", "Ir", "Ir", "Ir", "Ir", "Ir"], "cartesian_positions_angstrom": [[-4.453, 7.69, -15.633], [-2.463, 11.709, -15.633], [-7.002, 8.696, -15.617], [-5.022, 12.696, -15.627], [0.554, 5.693, -15.617], [-1.991, 6.669, -15.612], [-1.437, 1.678, -15.578], [0.028, 10.683, -15.612], [-2.746, 14.212, -14.806], [-4.728, 10.19, -14.726], [-1.71, 4.181, -14.719], [0.287, 8.177, -14.706], [-4.233, 5.181, -14.802], [0.8, 3.19, -14.806], [-2.206, 9.191, -14.794], [2.762, 7.168, -14.781], [-5.707, 8.132, -13.317], [-3.763, 12.25, -13.325], [-0.685, 6.152, -13.288], [1.28, 10.194, -13.256], [-3.208, 7.18, -13.215], [-0.189, 1.18, -13.246], [1.798, 5.182, -13.128], [-1.163, 11.179, -13.206], [-5.494, 5.657, -12.422], [-6.028, 10.583, -12.452], [-3.952, 14.799, -12.434], [-2.993, 4.673, -12.421], [-3.413, 9.767, -12.435], [-0.959, 8.706, -12.356], [-0.481, 3.58, -12.271], [1.629, 7.754, -12.277], [-6.258, 7.44, -10.882], [-2.83, 11.932, -11.1], [-0.237, 6.773, -10.884], [-2.812, 7.9, -10.85], [0.116, 10.737, -10.824], [1.454, 4.172, -10.776], [-1.618, 1.606, -10.733], [-4.525, 5.066, -10.265], [-1.922, 4.226, -10.259], [2.554, 6.426, -10.306], [-2.033, 9.932, -9.683], [-5.942, 9.833, -9.998], [-0.051, 1.822, -8.691], [0.357, 6.129, -8.622], [-3.726, 14.052, -8.618], [0.021, 10.085, -8.39], [-4.095, 10.05, -8.395], [-3.664, 5.998, -8.296], [-0.022, 3.957, -7.298], [0.031, 8.004, -7.104], [-4.063, 12.139, -7.097], [-4.048, 8.036, -7.013], [-4.022, 15.979, -7.138], [0.0, 12.063, -6.946], [-2.062, 12.048, -5.637], [-6.066, 8.026, -5.647], [1.938, 4.02, -5.717], [2.026, 8.025, -5.662], [-1.933, 4.005, -5.668], [-1.986, 8.03, -5.665], [-2.007, 10.037, -4.256], [-6.022, 6.022, -4.256], [-6.022, 10.037, -4.256], [2.007, 6.022, -4.256], [2.007, 10.037, -4.256], [-2.007, 6.022, -4.256], [0.0, 10.037, -2.844], [-4.015, 6.022, -2.844], [-4.015, 10.037, -2.844], [-4.015, 14.051, -2.844], [0.0, 2.007, -2.844], [0.0, 6.022, -2.844], [0.0, 12.044, -1.422], [-4.015, 8.029, -1.422], [-4.015, 12.044, -1.422], [0.0, 0.0, -1.422], [0.0, 4.015, -1.422], [0.0, 8.029, -1.422], [-2.007, 12.044, 0.0], [-6.022, 8.029, 0.0], [2.007, 4.015, 0.0], [2.007, 8.029, 0.0], [-2.007, 4.015, 0.0], [-2.007, 8.029, 0.0], [-2.007, 10.037, 1.411], [-6.022, 6.022, 1.411], [-6.022, 10.037, 1.411], [2.007, 6.022, 1.411], [2.007, 10.037, 1.411], [-2.007, 6.022, 1.411], [0.0, 10.037, 2.822], [-4.015, 6.022, 2.822], [-4.015, 10.037, 2.822], [-4.015, 14.051, 2.822], [0.0, 2.007, 2.822], [0.0, 6.022, 2.822], [0.0, 12.044, 4.245], [-4.015, 8.029, 4.245], [-4.015, 12.044, 4.245], [0.0, 0.0, 4.245], [0.0, 4.015, 4.245], [0.0, 8.029, 4.245], [-2.027, 12.067, 5.694], [-6.009, 8.068, 5.67], [2.037, 4.078, 5.664], [2.018, 8.003, 5.648], [-2.011, 4.087, 5.722], [-2.038, 8.015, 5.648], [1.879, 10.029, 6.994], [-5.862, 10.119, 7.049], [-2.024, 10.004, 7.058], [-2.072, 14.103, 7.113], [2.112, 6.04, 7.144], [-2.155, 6.111, 7.199], [0.023, 1.904, 8.215], [0.027, 6.138, 8.411], [-0.041, 9.602, 8.362], [-4.199, 6.214, 8.613], [-3.938, 10.055, 8.648], [-3.962, 14.043, 8.667], [-0.307, 3.968, 9.4], [-3.135, 11.936, 10.088], [-0.437, 10.968, 10.252], [-4.53, 8.131, 10.171], [0.589, 1.073, 10.367], [0.58, 6.691, 10.689], [1.77, 8.829, 10.799], [-4.791, 5.309, 10.901], [-3.258, 14.375, 11.037], [-1.837, 8.287, 11.015], [1.932, 3.55, 11.011], [-2.251, 4.483, 11.038], [-6.138, 8.282, 12.282], [-1.706, 11.298, 12.444], [-4.204, 12.315, 12.4], [0.962, 10.449, 12.444], [-3.61, 7.403, 12.459], [-1.181, 6.27, 12.476], [-0.613, 1.344, 12.522], [1.299, 5.287, 12.561], [1.147, 7.87, 13.252], [-3.893, 9.854, 13.305], [-1.874, 13.819, 13.3], [-0.872, 3.797, 13.34], [-6.396, 10.792, 13.339], [-1.38, 8.803, 13.351], [-4.404, 14.815, 13.372], [-3.466, 4.884, 13.345], [-2.934, 11.853, 14.831], [-4.942, 7.843, 14.82], [0.098, 5.844, 14.878], [2.095, 9.829, 14.88], [-0.414, 10.847, 14.774], [-7.412, 8.811, 14.787], [-2.413, 6.838, 14.833], [-5.429, 12.862, 14.829], [-5.137, 10.341, 15.666], [-2.678, 9.352, 15.668], [-2.134, 4.329, 15.67], [2.334, 7.319, 15.689], [-4.684, 5.339, 15.674], [-0.124, 8.362, 15.688], [-3.162, 14.356, 15.703], [0.345, 3.305, 15.671], [1.339, 5.318, 17.229], [-0.645, 1.307, 17.224], [-1.653, 11.356, 17.228], [-3.669, 7.332, 17.226], [-4.157, 12.348, 17.237], [-6.156, 8.346, 17.223], [0.861, 10.359, 17.228], [-1.151, 6.348, 17.237], [-4.413, 14.857, 18.058], [-6.418, 10.845, 18.073], [-3.415, 4.831, 18.065], [-1.405, 8.852, 18.056], [-1.903, 13.865, 18.048], [-3.913, 9.838, 18.046], [-0.896, 3.826, 18.04], [1.099, 7.834, 18.05], [-5.412, 12.859, 19.633], [-7.428, 8.83, 19.618], [-0.402, 10.849, 19.627], [-2.411, 6.847, 19.614], [-2.912, 11.856, 19.609], [-4.913, 7.838, 19.615], [2.11, 9.849, 19.601], [0.097, 5.828, 19.617], [-4.669, 5.334, 20.442], [-2.65, 9.358, 20.45], [0.364, 3.322, 20.436], [2.369, 7.35, 20.433], [-3.164, 14.353, 20.448], [-5.168, 10.344, 20.448], [-2.165, 4.326, 20.435], [-0.162, 8.336, 20.444]]}}], "notes_on_the_results": {"notes": ["the search could add or remove atoms at the chemical potentials given, as if from a reservoir, and the interface energy includes what that gained; had the two crystals been their only source, with pure elements left over or the alloy's proportions shifted, the same cells would give 1.59 J/m², or less if those elements reacted in turn", "along (001) this ordered alloy is a stack of pure planes, and the search tried only three of each face's four endings, so which parent compound's layer meets the contact, and a surplus of up to a plane, may come from that limit or from only a slight preference"]}, "run_times": ["structure search with the learned potential PET-MAD, 4 runs (153 to 214 atoms): 967 to 1,349 s each on 16 vCPUs (AMD EPYC).", "r²SCAN relaxation in our DFT code, 2 runs (198 to 214 atoms): 322 to 498 s each on 60 vCPUs (AMD EPYC).", "r²SCAN single point in our DFT code (214 atoms): 1,150 s on 60 vCPUs (Intel Xeon).", "r²SCAN relaxation in our DFT code (180 atoms): 445 s on 16 vCPUs (Intel Xeon).", "r²SCAN single point in our DFT code, 2 runs (180 to 198 atoms): 179 to 343 s each on 60 vCPUs (AMD EPYC)."]}